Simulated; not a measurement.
{"material": "amorphous Si₇₉Ca₂₁ oxynitride with 18% N", "nominal_atomic_percent": {"Ca": 7.95, "N": 11.19, "O": 50.97, "Si": 29.9}, "how_its_cells_were_made": "The learned potential PET-MAD-S 1.6 cooled 6 melts of about 101 atoms (starting temperature 3900 to 4100 K) at 85 to 91 K/ps, with its pressure corrected to DFT's, to 45% of their starting temperature, and then to 300 K in a few ps. VASP, in r²SCAN+rVV10 without spin, then relaxed each glass's atoms and volume at 0 K. Springs kept the hot anions from pairing. So fast a quench leaves more disorder than a real glass has, and the composition may really crystallise or unmix.", "cell": "Number 6 of 6. One cell's values scatter about the glass's.", "atoms_in_the_cell": {"Ca": 8, "N": 12, "O": 52, "Si": 31}, "structure": {"method": "A learned potential's quench, last relaxed in r²SCAN+rVV10 by our DFT code.", "cubic_cell_side_angstrom": 11.241, "positions_angstrom": {"Ca": [[9.33, 3.82, 5.47], [8.86, 0.23, 7.09], [1.12, 10.1, 4.51], [9.24, 0.46, 3.49], [4.33, 11.04, 10.41], [4.43, 4.97, 6.01], [5.77, 4.89, 9.3], [4.8, 5.51, 1.49]], "N": [[5.63, 1.41, 0.39], [0.39, 2.94, 4.97], [10.2, 8.01, 4.91], [3.82, 8.91, 0.21], [10.66, 9.77, 2.84], [6.05, 9.69, 3.63], [4.53, 1.83, 5.86], [1.59, 6.19, 9.19], [7.23, 0.86, 4.77], [4.19, 7.77, 4.86], [1.32, 2.46, 2.14], [9.64, 2.79, 3.04]], "O": [[7.62, 9.99, 1.29], [10.63, 0.52, 5.47], [8.96, 5.8, 6.8], [1.92, 0.79, 5.87], [10.49, 10.34, 0.19], [9.28, 4.81, 1.15], [3.06, 7.01, 2.22], [11.01, 4.73, 7.69], [5.89, 9.92, 6.05], [6.19, 9.31, 10.46], [7.21, 2.65, 9.65], [0.71, 7.05, 6.8], [7.23, 4.04, 2.55], [8.85, 2.58, 7.27], [2.81, 9.26, 2.9], [0.39, 1.78, 7.7], [7.67, 7.85, 6.05], [7.73, 0.28, 10.4], [4.72, 3.95, 11.06], [0.2, 8.58, 9.78], [0.23, 5.47, 4.86], [1.51, 7.69, 4.37], [6.04, 7.9, 1.52], [4.64, 3.59, 7.87], [6.7, 3.4, 5.15], [6.45, 1.67, 7.28], [2.07, 4.82, 6.58], [0.07, 6.27, 0.17], [1.18, 8.66, 1.02], [8.24, 8.25, 3.01], [3.13, 1.35, 3.66], [1.3, 11.22, 1.41], [3.09, 1.63, 0.3], [8.21, 2.33, 0.82], [0.25, 4.71, 2.43], [3.63, 10.45, 5.04], [5.21, 5.15, 3.8], [8.57, 4.57, 9.01], [2.58, 4.04, 4.12], [6.26, 5.77, 7.01], [8.77, 9.22, 10.05], [7.73, 5.57, 4.68], [0.79, 1.54, 10.54], [9.55, 9.33, 7.33], [10.36, 7.0, 2.42], [4.04, 3.21, 2.08], [8.49, 10.0, 5.08], [5.37, 6.66, 10.68], [4.15, 0.94, 8.58], [10.57, 11.09, 9.01], [9.83, 2.31, 9.61], [10.05, 6.66, 9.2]], "Si": [[1.54, 1.44, 0.75], [1.14, 5.72, 7.71], [8.58, 2.96, 8.8], [0.02, 3.19, 3.01], [0.26, 9.95, 1.38], [3.02, 7.79, 3.71], [0.48, 1.54, 6.06], [6.64, 4.55, 3.97], [6.91, 10.48, 4.89], [10.61, 5.72, 1.49], [9.66, 5.48, 8.23], [11.09, 1.39, 9.22], [6.27, 1.88, 5.65], [9.05, 8.71, 5.99], [4.81, 2.01, 7.64], [7.5, 6.27, 6.18], [7.12, 1.69, 11.01], [2.75, 8.51, 1.39], [9.86, 8.31, 3.21], [4.85, 9.29, 4.89], [4.46, 2.57, 0.57], [3.42, 0.81, 5.17], [2.8, 2.79, 3.01], [8.62, 3.49, 1.86], [6.92, 8.95, 2.38], [5.29, 8.13, 0.01], [7.61, 9.99, 10.89], [1.35, 4.32, 5.19], [0.3, 7.05, 5.26], [0.3, 6.93, 9.92], [10.32, 9.72, 9.93]]}}, "density": {"method": "The volume that VASP's r²SCAN+rVV10 gave after the learned potential's quench.", "known_error": "It was 4% from the measured density (root mean square) in 45 oxide glasses and dense films.", "g_per_cm3": 2.56}, "thermal_conductivity": {"method": "Calculated by the harmonic theory of Allen and Feldman, in r²SCAN+rVV10 without spin, by our plane-wave PAW DFT code. That relaxed the cell's atoms again at its volume, to 0.003 eV/Å, and found its force constants by perturbation theory, at 500 eV and Γ. They were interpolated to 4×4×4 wavevectors, with the long-ranged forces of the Born charges. A mode's diffusivity sums its couplings to the others by the heat flux, and we gave that sum's delta function a Gaussian's standard deviation of 1.4 meV, which is four spacings of the lower half of the modes. The modes have Bose–Einstein statistics, and the structure is frozen at every temperature. Anharmonicity, the long free paths of sound waves, any electrons' heat and a film's interfaces are left out.", "known_error": "It usually reads low, and it failed its check on films. For about 55 bulk oxide glasses at room temperature, it gave a median 0.8 of the measured value, and 0.65 to 1.1 for eight in ten. About a quarter of those were measured as diffusivities, which we multiplied by our own heat capacities. For 19 oxide and nitride films the median was 0.8 too, but that range was 0.5 to 1.6, and it predicted the changes between one laboratory's films no better than assuming none. In–Zn and In–Ga–Zn oxides read 0.45 to 0.75, and no oxide of Hf or Zr could be checked. Other temperatures are nearly unchecked, and the cold values can be much lower still, as Si₃N₄'s was at 100 K.", "at_300_k_w_per_m_k": 0.876, "along_x_y_and_z_at_300_k_w_per_m_k": [0.858, 0.944, 0.827], "by_temperature_w_per_m_k": {"100 K": 0.428, "150 K": 0.603, "200 K": 0.725, "250 K": 0.811, "300 K": 0.876, "400 K": 0.965, "500 K": 1.02, "600 K": 1.06}}, "dielectric_response": {"method": "Perturbation theory in r²SCAN+rVV10 by our DFT code, on a shifted 2×2×2 mesh, with the ions' part from the harmonic modes at Γ. One soft mode can dominate that part in a cell.", "known_error": "These weren't themselves checked against measurements. In 356 oxide cells both constants were a median 2% above those of a method in VASP, whose static constant erred by about 25% against measured oxides. That one was 1.6 to 1.8 times too high for five of nine films with much La or Zr, and only 0.4 to 0.6 of the four highest measured constants, those of Nb₂O₅, SrTa₂O₆, LaLuO₃ and a bismuth borate.", "electronic_dielectric_constant": 2.63, "static_dielectric_constant": 6.68, "mean_born_charges_e": {"Ca": 2.35, "N": -2.01, "O": -1.76, "Si": 3.11}}, "run_times": ["r²SCAN+rVV10 relaxation, perturbation theory with a field and Allen–Feldman sums in our DFT code (103 atoms): 487 s on 16 vCPUs (AMD EPYC)."]}